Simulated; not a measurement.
{"formula": "Mg5In4", "space_group": "P6_3/mcm", "property": "electric field gradients and quadrupole couplings", "method": {"name": "r²SCAN", "program": "dft", "known_error": "In our tests on 74 crystals, 83 quadrupole couplings of various elements lay typically 10% from the measured ones, and within 25% four times in five, though small ones can be far off."}, "notes": ["The gradients are for atoms at rest. Vzz is the tensor's principal value of largest size. A coupling is the size of eQVzz/h, for the isotope's tabulated quadrupole moment Q (Stone, IAEA, INDC(NDS)-0833, 2021). A site's number counts its element's sites in the structure's order.", "Spin–orbit coupling is left out, which can move the gradients at and beside In. In our tests it moved some heavy elements' by next to nothing, and Bi's in Bi₂Se₃ by over half."], "caution": "Some of these results are doubtful; see the notes after them.", "structure": {"cell": {"a": 8.838, "c": 6.159}, "sites": [["Mg", "4d", "1/3", "2/3", 0], ["Mg", "6g", 0.3038, 0, 0.25], ["In", "2b", 0, 0, 0], ["In", "6g", 0.6333, 0, 0.25]], "relaxed_in": "r²SCAN", "starting_structure": "a calculated one from the Alexandria database"}, "values": {"sites": {"Mg1": {"Vzz_1e21_V_per_m2": -0.37, "asymmetry": 0.0, "isotope": "25Mg", "quadrupole_coupling_size_MHz": 1.77, "highest_NQR_line_MHz": 0.531}, "Mg2": {"Vzz_1e21_V_per_m2": 0.29, "asymmetry": 0.22, "isotope": "25Mg", "quadrupole_coupling_size_MHz": 1.38, "highest_NQR_line_MHz": 0.411}, "In1": {"Vzz_1e21_V_per_m2": -1.75, "asymmetry": 0.0, "Vzz_axis": "along c (towards a neighbouring In)", "isotope": "115In", "quadrupole_coupling_size_MHz": 32.7, "highest_NQR_line_MHz": 5.46}, "In2": {"Vzz_1e21_V_per_m2": -6.98, "asymmetry": 0.18, "Vzz_axis": "at right angles to c", "isotope": "115In", "quadrupole_coupling_size_MHz": 130, "highest_NQR_line_MHz": 21.6}}}, "ground_state": {"method": "r²SCAN", "program": "dft", "energy_above_hull_meV_per_atom": 53, "magnetic_order": "none"}, "notes_on_the_results": {"notes": ["At In1, a coarser mesh of k-points changes the gradient by 19%.", "By Löwdin's projections, In1's p orbital along the axis of Vzz holds 0.75 electrons, and the two across it 0.82 each on average; In2's p orbital along the axis of Vzz holds 1.21 electrons, and the two across it 0.92 each on average. These counts move charge from anions to cations, so they compare only between sites with like neighbours, and to about 0.03 electron. In our tests such counts followed large changes of a gradient, but not always those of about 10%.", "At Mg1 and Mg2, a coarser mesh of k-points may change the gradient by up to a quarter, or by 0.04 × 10²¹ V/m² where it is small.", "The remaining notes are on the crystal's structure and ground state.", "Another structure of this formula, one from Alexandria in space group I4/mmm, lies 15 meV per atom below the crystal."]}, "run_times": {"this_property": ["r²SCAN single point with electric field gradients, 2 runs (18 atoms): 13 s (288 k-points) and 24 s (704 k-points) on 16 vCPUs (Intel Xeon).", "r²SCAN single point (18 atoms, 288 k-points): 11 s on 16 vCPUs (Intel Xeon).", "Together these used 13 vCPU-minutes."]}}